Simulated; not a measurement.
{"formula": "Mg2ZrRh3", "space_group": "P4/mmm", "property": "Bader charges", "method": {"name": "r²SCAN, with Bader's analysis of the density", "program": "our DFT code", "known_error": "In our tests on over 100 crystals, our DFT code's and VASP's mean charges of an element differed by 0.01 e in the median, and by about 0.3 e at most, in perchlorates, where our DFT code's match a calculation with all the electrons."}, "notes": ["Sites are numbered by element in the order of the structure's list, and are given only where an element's atoms differ by 0.05 e or more.", "A Bader charge is not an oxidation state: in a salt it's usually smaller, and in an alloy it also counts how the atoms share the space.", "Our own script averages the atoms' charges, and gives any maximum of the density on a bond between two like atoms of a non-metal or metalloid to those atoms.", "Electrons between the atoms, as in an electride, count as an atom's unless the density has a maximum there."], "structure": {"cell": {"a": 3.201, "c": 9.27}, "sites": [["Mg", "2g", 0, 0, 0.3438], ["Zr", "1a", 0, 0, 0], ["Rh", "1d", 0.5, 0.5, 0.5], ["Rh", "2h", 0.5, 0.5, 0.1679]], "relaxed_in": "r²SCAN", "starting_structure": "a calculated one from the Alexandria database"}, "values": {"mean_charges_e": {"Mg": 1.58, "Zr": 1.64, "Rh": -1.6}, "charges_of_unlike_sites_e": {"Rh1": -1.76, "Rh2": -1.52}, "mean_basin_volumes_Å3": {"Mg": 5.3, "Zr": 12.5, "Rh": 23.9}}, "ground_state": {"method": "r²SCAN", "program": "our DFT code", "energy_above_hull_meV_per_atom": 43, "magnetic_order": "none"}, "notes_on_the_results": {"notes": ["The remaining notes are on the crystal's structure and ground state.", "The crystal lies 43 meV per atom above another structure of this formula, one built by analogy with a form of ScMg₂Rh₃, in space group P-3m1."]}, "run_times": {"this_property": ["Our DFT code, r²SCAN single point with Bader charges (6 atoms, 968 k-points): 25 s on 4 vCPUs (Intel Xeon)."]}}